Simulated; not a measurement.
{"formula": "Na2CuF6", "space_group": "P2_1/c", "property": "magnetocrystalline anisotropy and orbital moments", "method": {"name": "r²SCAN with spin–orbit coupling, by second variation with a local stand-in for r²SCAN's exchange–correlation kernel in the spins' response", "program": "dft", "known_error": "Our tests hardly cover such a crystal, and so don't give its error."}, "notes": ["These values belong to the calculated collinear order, which may well not be the real one, and another order would have others.", "In the calculated order, spins are opposed in all of the Cu–Cu pairs at 5.14 Å and in none at 5.47 Å. The real crystal's pattern can be another.", "Orbital moments are means over a site's atoms, within atomic spheres, in second variation, and positive where parallel to the atom's spin.", "The finest k-mesh has 640 points, with 130 empty bands and a smearing of 0.05 eV.", "The anisotropy is for 0 K, and includes the dipolar energy. We haven't tested the orbital moments against measurements.", "An element's sites are numbered as they come in the structure.", "The remaining notes are on the crystal's structure and ground state.", "r²SCAN can choose the wrong magnetic order, or give one to a crystal that really has none."], "caution": "Some of these results are doubtful; see the notes after them.", "values": {"anisotropy_constant_MJ_per_m3": 0.036, "anisotropy_energy_meV_per_magnetic_atom": 0.025, "easy_axis": "[1 0 0.18]", "hard_axis": "[0.45 0 1]", "direction_is_clear_of_the_known_error": false, "orbital_moments_μB": {"spins along [1 0 0.18]": {"Cu": 0.015}, "spins along b": {"Cu": 0.025}}}, "structure": {"cell": {"a": 5.473, "b": 5.721, "c": 8.551, "beta": 121.49}, "sites": [["Na", "4e", 0.307, 0.0834, 0.7643], ["Cu", "2a", 0, 0, 0], ["F", "4e", 0.0939, 0.0477, 0.2282], ["F", "4e", 0.2109, 0.7363, 0.0667], ["F", "4e", 0.3302, 0.1711, 0.0485]], "relaxed_in": "r²SCAN", "starting_structure": "a calculated one from the Alexandria database"}, "ground_state": {"method": "r²SCAN", "program": "dft", "energy_above_hull_meV_per_atom": 11, "magnetic_order": "antiferromagnetic", "kind_of_order_is_decided_in_this_method": false}, "notes_on_the_results": {"notes": ["These values may be far off, even in sign, since it is an insulator whose Cu has 4 of one spin's d orbitals, and 3 of the other's, over 80% full.", "Spin–orbit coupling is added to the collinear state by second variation. In r²SCAN the spin moments within atomic spheres are Cu ±0.54, F2 ±0.05, F3 ±0.19 μB. Without spin–orbit coupling, and on a rough k-mesh, the gap is about 0.5 eV.", "The easiest direction comes out as [1 0 0.18]. Spins along b cost 0.0254 meV per magnetic atom more, and along [0.45 0 1], the hardest, 0.1521. The barrier between the first two is K = 0.0356 MJ/m³. K is less than semilocal functionals usually miss by in an insulator, so which direction is easier isn't settled.", "In meV per magnetic atom, the energy along b less that along [1 0 0.18] is made of +0.0233 from spin–orbit coupling in second variation and +0.0021 from the dipolar fields of every atom's moment, an anion's too (without a sample's shape). Half the change in each element's spin–orbit energy is Na +0.0000, Cu +0.0204, F +0.0029. That splits what two elements cause together equally between them, and would add up to the first part if second order were exact.", "The remaining notes are on the crystal's structure and ground state.", "Learned potentials relaxed some other structures of this formula and put them higher, and DFT didn't calculate them, so one may still be lower.", "The magnetic order is undecided, since the lowest states are too close to rank with confidence.", "The gap depends on the order: in r²SCAN and on the same k-points, another state, with a net moment of 1.0 μB per formula unit, has a gap that is 0.09 eV narrower.", "Without a U, the gap in r²SCAN of a compound with moments on an open d shell can be several times too narrow."]}, "run_times": {"this_property": ["r²SCAN single point with force-theorem magnetic anisotropy, 2 runs (18 atoms, 80 k-points, spin-polarised): 69 s and 3.5 min (640-point k-mesh for the non-self-consistent bands) on 16 vCPUs (Intel Xeon).", "pymatgen, Ewald sums of magnetic dipoles: 1 s on 4 vCPUs (Intel Xeon).", "Together these used 75 vCPU-minutes."]}}